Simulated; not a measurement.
{"material": "amorphous SiO₂/largely crystalline HfO₂ with an oxide layer of 75% Mo and 25% Sc", "family": "dipole layers between amorphous silica and largely crystalline hafnia", "design": {"dopant": "Sc", "codopant": "Mo", "share": 75}, "added_cations_1e14_per_cm2": {"Mo": 5.44, "Sc": 1.81}, "method": "Learned potentials made this structure. NEP89 quenched the two films, and PET-MAD relaxed them, and then, with every mass set to 25 u, melted the middle of the stack at 5000 K, held it at 3200 K for 4.5 ps, cooled it to 1400 K in 9 ps and then to 100 K, and relaxed it. r²SCAN at 500 eV (PAW, Γ point, dipole correction) then relaxed it for up to 12 steps, towards 0.12 eV/Å. Atoms tagged 0 stayed where the potentials put them, and those tagged 2 moved as one body. The undoped stacks' and crystalline oxides' values were calculated beforehand in the DFT code, with the same PAW files. A threshold shift is the vacuum step of a blank, which is the same stack with a layer of HfO₂, less this stack's.", "check_against_measurements": "This method missed its check: for six elements, differences between mean shifts were 0.32 V off, where 0.25 was allowed and predicting no change gives 0.44. That supports a large change's direction, and not its size. The other quantities are unchecked. No measured shift was compared for Mo. Measured with Sc alone, in other stacks: −0.05 V for a whole film of its oxide, with fixed charge taken out (Adachi et al., ECS Transactions 11(4), 157, 2007).", "limits": "There is no silicon channel, gate metal or fixed charge, and the layer was put at the interface by hand. The potentials have no explicit long-range electrostatics. PET-MAD's energies favour large dipoles more than r²SCAN's do, so it probably exaggerates differences between layers. The slab's free faces can set its gap. The melt's height is fixed by an assumed volume for each oxide, which the added thickness mostly repeats.", "note": "This is one small glass. Its step scatters from glass to glass by 0.6 to 1.2 V, depending on the layer, so only the mean of many is a prediction. A state's shares are as the DFT code divides it among the atoms, and another division would give other shares.", "zero_of_the_shifts": "The blank only adds HfO₂ to HfO₂, which should shift nothing, yet its vacuum step lies 0.26 ± 0.05 V from that of the stack with no layer, for an unknown cause. So the zero of these shifts is unsure by about that much, and those from the blank were mostly more negative than the measured ones. This layer's mean shift is negative from the blank and positive from the stack with no layer, so the calculation doesn't show which way it moves a threshold.", "threshold_shift_of_all_cells_V": {"mean": -0.142, "standard_error": 0.07, "cells": 127, "mean_from_the_stack_with_no_layer": 0.121}, "r2SCAN": {"vacuum_step_hafnia_less_silica_eV": -1.496, "slab_gap_eV": 2.49, "highest_filled_state_shares": {"O": 0.95, "Si": 0.0, "Hf": 0.05, "Mo": 0.0, "Sc": 0.0}, "lowest_empty_state_shares": {"O": 0.38, "Si": 0.0, "Hf": 0.02, "Mo": 0.6, "Sc": 0.0}, "threshold_shift_V": -0.507, "largest_force_left_eV_per_angstrom": 0.092, "dopants": {"Mo": {"effective_coordination_number": 3.88, "oxygen_bond_angstrom": 1.794, "share_of_its_oxygens_on_Si": 0.09, "share_of_its_oxygens_on_Hf": 0.3}, "Sc": {"effective_coordination_number": 4.86, "oxygen_bond_angstrom": 2.082, "share_of_its_oxygens_on_Si": 0.18, "share_of_its_oxygens_on_Hf": 0.27}}, "Si_O_Si_bridges": 46, "oxygens_on_one_Si": 4, "O_O_bonds": 0}, "structure_from_the_learned_potentials": {"cell_angstrom": [10.5, 10.5, 31.0], "elements": "O O Si O Si Si Si O O O O Si O O O O O O O Si O Si O Si O Si Si O O Si O Si O O O O O Si O O Si O Si Si O O Si O O O O Si Si O O O Si O Si O O O O O O O O Si O Si Si O Hf O O Hf O Hf O O Hf O Hf O O O O O Hf Hf O O Hf O O O O Hf O O Hf O O O O O O O Hf Hf O O O O Hf O Hf O Hf Hf O O Hf Hf Hf O O Hf O O Hf O Hf O O O O Hf O Hf O O O O Mo O O O Sc Mo O O O O O O O Mo O O Mo Mo O O O O Sc O Mo O O O O", "tags": "01110001101101101001010101101101101111000100010111111011000110001001110122111111122221211221121121211211112212212122222112221121222221112211212111111111111111111111111111111", "positions_angstrom": [[1.367, 3.552, 9.242], [1.998, 5.671, 11.007], [7.125, 4.572, 9.673], [3.788, 3.8, 13.42], [2.68, 0.043, 7.446], [1.785, 3.06, 7.745], [7.221, 2.867, 6.13], [4.294, 9.1, 13.262], [8.824, 9.371, 11.221], [1.906, 1.447, 7.678], [6.337, 9.911, 11.983], [3.813, 7.836, 12.415], [5.672, 4.278, 8.833], [0.777, 10.035, 11.992], [4.513, 6.388, 12.569], [3.459, 10.0, 8.792], [1.9, 1.772, 12.899], [0.466, 3.497, 6.82], [2.461, 7.602, 8.772], [9.912, 2.094, 15.004], [6.526, 1.433, 5.729], [1.273, 6.632, 12.13], [8.234, 2.994, 7.482], [7.451, 10.116, 10.789], [9.153, 5.465, 6.752], [4.608, 5.203, 13.705], [8.444, 2.349, 11.21], [6.089, 9.77, 6.963], [7.509, 1.194, 10.677], [5.244, 10.407, 13.133], [8.081, 5.749, 9.071], [10.402, 9.064, 11.031], [0.32, 3.949, 11.654], [5.876, 3.805, 6.343], [0.002, 2.052, 16.489], [0.121, 7.508, 11.424], [6.619, 5.006, 11.165], [1.681, 4.078, 10.738], [10.291, 7.312, 8.066], [7.688, 7.738, 7.541], [4.943, 3.433, 7.654], [10.302, 0.877, 14.036], [8.811, 6.591, 7.873], [9.366, 3.856, 6.6], [3.839, 0.305, 6.299], [3.837, 8.323, 10.891], [5.399, 0.698, 6.695], [2.98, 3.162, 11.12], [8.731, 5.253, 12.825], [6.203, 4.847, 13.731], [2.286, 7.617, 12.901], [10.182, 4.564, 13.039], [7.285, 4.546, 12.584], [5.242, 8.067, 8.753], [8.283, 3.458, 10.042], [10.204, 3.462, 14.208], [3.756, 8.474, 9.324], [8.5, 3.417, 5.211], [6.584, 8.789, 8.13], [4.471, 1.285, 12.623], [0.698, 5.765, 13.37], [1.533, 9.385, 7.15], [3.312, 3.668, 7.443], [7.314, 9.8, 9.179], [5.674, 0.061, 14.712], [0.505, 9.265, 9.543], [5.182, 1.82, 7.886], [0.495, 1.007, 12.585], [7.728, 2.969, 12.542], [3.341, 2.474, 12.561], [1.046, 8.33, 8.329], [9.886, 1.667, 11.565], [8.445, 9.58, 24.255], [4.947, 0.516, 25.782], [8.361, 6.723, 21.713], [1.461, 0.064, 20.453], [3.097, 9.293, 20.236], [4.861, 5.209, 20.453], [8.445, 9.296, 22.04], [5.116, 9.315, 21.838], [10.173, 2.624, 21.739], [10.192, 5.448, 23.974], [1.44, 4.329, 24.259], [3.195, 0.192, 23.97], [3.193, 5.439, 23.964], [10.254, 9.227, 20.025], [10.195, 0.197, 23.962], [8.595, 4.02, 22.158], [1.499, 5.356, 20.556], [6.695, 6.915, 25.356], [1.443, 0.514, 25.783], [4.866, 4.021, 22.126], [4.728, 0.144, 20.206], [1.44, 2.956, 25.733], [10.163, 1.329, 20.064], [1.545, 8.105, 17.834], [4.94, 2.958, 25.737], [8.569, 5.178, 20.412], [3.192, 2.914, 23.777], [7.426, 8.774, 19.74], [6.675, 2.55, 21.665], [8.442, 5.768, 25.789], [1.479, 6.793, 21.991], [1.393, 4.075, 22.15], [1.347, 9.299, 22.11], [1.418, 1.508, 21.929], [10.193, 8.171, 23.776], [6.694, 8.169, 23.772], [6.677, 7.885, 21.569], [10.194, 6.918, 25.361], [4.944, 5.766, 25.778], [6.78, 4.11, 20.417], [10.195, 2.921, 23.775], [10.269, 3.896, 20.127], [3.195, 6.913, 25.352], [3.194, 8.165, 23.768], [10.195, 1.664, 25.357], [6.696, 0.196, 23.965], [6.695, 1.662, 25.36], [3.153, 2.653, 21.666], [8.436, 1.484, 21.873], [8.445, 0.514, 25.783], [1.444, 9.579, 24.254], [3.194, 1.662, 25.361], [10.21, 7.894, 21.62], [3.194, 6.478, 20.164], [8.443, 8.21, 25.729], [3.242, 7.879, 21.647], [4.943, 8.207, 25.726], [8.446, 2.956, 25.731], [4.943, 4.324, 24.258], [6.695, 5.444, 23.967], [8.444, 4.331, 24.261], [3.081, 1.315, 20.037], [3.808, 8.737, 16.088], [5.01, 6.748, 21.925], [1.446, 8.208, 25.727], [4.945, 9.578, 24.254], [4.89, 1.541, 21.776], [8.502, 0.042, 20.359], [1.446, 5.767, 25.784], [6.267, 1.303, 17.068], [6.689, 2.917, 23.78], [4.057, 5.94, 15.048], [0.24, 9.253, 17.697], [3.136, 5.691, 17.353], [6.722, 8.753, 17.165], [9.179, 7.833, 17.664], [2.572, 7.062, 16.086], [7.294, 7.54, 18.218], [8.355, 5.762, 18.442], [5.072, 4.358, 18.578], [6.288, 6.711, 19.755], [4.764, 10.211, 18.212], [6.187, 6.344, 17.113], [5.115, 3.707, 16.007], [1.064, 0.262, 18.336], [4.839, 5.067, 16.978], [8.45, 2.81, 18.138], [10.311, 6.44, 20.16], [7.961, 1.47, 17.106], [4.628, 10.285, 16.38], [0.332, 4.563, 17.776], [0.131, 9.564, 16.052], [8.295, 1.834, 15.332], [6.69, 0.963, 20.112], [0.069, 2.567, 18.36], [8.73, 0.097, 18.014], [9.819, 5.835, 17.025], [8.814, 5.13, 15.88], [3.423, 0.917, 16.141], [3.071, 4.01, 20.21], [0.563, 6.633, 16.009]]}, "structure_after_r2SCAN": {"cell_angstrom": [10.5, 10.5, 31.0], "elements": "O O Si O Si Si Si O O O O Si O O O O O O O Si O Si O Si O Si Si O O Si O Si O O O O O Si O O Si O Si Si O O Si O O O O Si Si O O O Si O Si O O O O O O O O Si O Si Si O Hf O O Hf O Hf O O Hf O Hf O O O O O Hf Hf O O Hf O O O O Hf O O Hf O O O O O O O Hf Hf O O O O Hf O Hf O Hf Hf O O Hf Hf Hf O O Hf O O Hf O Hf O O O O Hf O Hf O O O O Mo O O O Sc Mo O O O O O O O Mo O O Mo Mo O O O O Sc O Mo O O O O", "tags": "01110001101101101001010101101101101111000100010111111011000110001001110122111111122221211221121121211211112212212122222112221121222221112211212111111111111111111111111111111", "positions_angstrom": [[1.367, 3.552, 9.242], [2.039, 5.673, 11.023], [7.135, 4.561, 9.658], [3.819, 3.839, 13.381], [2.68, 0.043, 7.446], [1.785, 3.06, 7.745], [7.221, 2.867, 6.13], [4.35, 9.118, 13.241], [8.861, 9.37, 11.219], [1.906, 1.447, 7.678], [6.376, 9.938, 11.968], [3.869, 7.846, 12.412], [5.672, 4.278, 8.833], [0.83, 10.046, 11.987], [4.604, 6.412, 12.522], [3.459, 10.0, 8.792], [1.931, 1.799, 12.907], [0.466, 3.497, 6.82], [2.461, 7.602, 8.772], [9.869, 2.106, 14.944], [6.526, 1.433, 5.729], [1.33, 6.636, 12.157], [8.234, 2.994, 7.482], [7.493, 10.122, 10.779], [9.153, 5.465, 6.752], [4.673, 5.224, 13.661], [8.519, 2.355, 11.161], [6.089, 9.77, 6.963], [7.575, 1.197, 10.656], [5.288, 10.435, 13.113], [8.081, 5.749, 9.071], [10.441, 9.073, 11.044], [0.342, 3.964, 11.647], [5.876, 3.805, 6.343], [-0.064, 2.02, 16.442], [0.195, 7.531, 11.457], [6.636, 4.969, 11.152], [1.702, 4.089, 10.733], [10.291, 7.312, 8.066], [7.688, 7.738, 7.541], [4.943, 3.433, 7.654], [10.272, 0.91, 13.961], [8.811, 6.591, 7.873], [9.366, 3.856, 6.6], [3.839, 0.305, 6.299], [3.811, 8.345, 10.892], [5.399, 0.698, 6.695], [2.994, 3.157, 11.099], [8.761, 5.288, 12.786], [6.255, 4.824, 13.706], [2.365, 7.582, 12.956], [10.202, 4.587, 13.024], [7.337, 4.537, 12.557], [5.242, 8.067, 8.753], [8.319, 3.468, 10.006], [10.2, 3.49, 14.195], [3.756, 8.474, 9.324], [8.5, 3.417, 5.211], [6.584, 8.789, 8.13], [4.5, 1.307, 12.606], [0.732, 5.766, 13.378], [1.533, 9.385, 7.15], [3.312, 3.668, 7.443], [7.314, 9.8, 9.179], [5.739, 0.1, 14.681], [0.505, 9.265, 9.543], [5.182, 1.82, 7.886], [0.538, 1.03, 12.547], [7.827, 2.972, 12.509], [3.372, 2.496, 12.547], [1.046, 8.33, 8.329], [9.972, 1.674, 11.473], [8.578, 9.519, 24.193], [5.08, 0.455, 25.72], [8.476, 6.69, 21.621], [1.586, 0.042, 20.374], [3.225, 9.273, 20.18], [4.984, 5.193, 20.407], [8.575, 9.258, 21.977], [5.237, 9.278, 21.797], [10.292, 2.595, 21.676], [10.325, 5.387, 23.912], [1.573, 4.268, 24.197], [3.328, 0.131, 23.908], [3.326, 5.379, 23.902], [10.359, 9.214, 19.947], [10.328, 0.136, 23.9], [8.726, 3.99, 22.081], [1.63, 5.333, 20.506], [6.828, 6.855, 25.294], [1.576, 0.453, 25.721], [5.005, 3.974, 22.064], [4.858, 0.122, 20.169], [1.573, 2.895, 25.671], [10.262, 1.322, 20.011], [1.63, 8.184, 17.74], [5.072, 2.897, 25.675], [8.701, 5.148, 20.325], [3.325, 2.853, 23.715], [7.489, 8.79, 19.681], [6.795, 2.532, 21.602], [8.575, 5.707, 25.727], [1.602, 6.759, 21.94], [1.519, 4.029, 22.086], [1.467, 9.26, 22.03], [1.535, 1.465, 21.855], [10.326, 8.11, 23.714], [6.826, 8.108, 23.71], [6.799, 7.856, 21.508], [10.327, 6.857, 25.299], [5.077, 5.706, 25.716], [6.9, 4.102, 20.352], [10.328, 2.86, 23.713], [10.405, 3.875, 20.052], [3.328, 6.852, 25.29], [3.327, 8.104, 23.706], [10.328, 1.603, 25.295], [6.828, 0.136, 23.903], [6.828, 1.601, 25.298], [3.277, 2.615, 21.606], [8.555, 1.452, 21.831], [8.578, 0.454, 25.721], [1.577, 9.518, 24.192], [3.327, 1.602, 25.299], [10.331, 7.871, 21.548], [3.313, 6.46, 20.113], [8.576, 8.149, 25.667], [3.366, 7.853, 21.588], [5.076, 8.147, 25.664], [8.579, 2.895, 25.669], [5.076, 4.264, 24.196], [6.828, 5.383, 23.905], [8.577, 4.27, 24.199], [3.215, 1.29, 19.982], [3.887, 8.804, 16.024], [5.135, 6.711, 21.877], [1.579, 8.147, 25.665], [5.078, 9.518, 24.192], [5.013, 1.505, 21.737], [8.606, 0.03, 20.305], [1.579, 5.706, 25.722], [6.342, 1.318, 17.05], [6.822, 2.857, 23.718], [4.154, 5.989, 14.998], [0.302, 9.308, 17.624], [3.216, 5.788, 17.298], [6.816, 8.784, 17.118], [9.255, 7.847, 17.57], [2.652, 7.138, 16.018], [7.362, 7.546, 18.146], [8.452, 5.793, 18.396], [5.149, 4.416, 18.502], [6.364, 6.722, 19.676], [4.863, 10.213, 18.175], [6.297, 6.368, 17.038], [5.102, 3.732, 15.964], [1.155, 0.309, 18.265], [4.896, 5.118, 16.909], [8.514, 2.829, 18.134], [10.449, 6.422, 20.096], [8.038, 1.5, 17.081], [4.719, 10.34, 16.354], [0.381, 4.552, 17.673], [0.162, 9.62, 15.985], [8.26, 1.864, 15.278], [6.807, 0.98, 20.06], [0.14, 2.571, 18.312], [8.821, 0.116, 17.972], [9.904, 5.876, 16.957], [8.868, 5.238, 15.801], [3.519, 0.984, 16.141], [3.206, 3.986, 20.16], [0.661, 6.669, 15.962]]}, "run_times": ["melt and quench of 2 cells with the learned potential PET-MAD, 64 runs (173 atoms): 3,276 to 6,754 s each on 4 vCPUs (AMD EPYC).", "r²SCAN relaxation, 128 runs (173 atoms): 110 to 1,056 s each on 16 vCPUs (AMD EPYC, Intel Xeon).", "HSE06 single point, 4 runs (173 atoms): 512 to 878 s each on 16 vCPUs (AMD EPYC, Intel Xeon)."]}